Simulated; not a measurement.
{"property": "core-level binding energies and their shifts (XPS)", "surface": "bare Co(0001)", "species": "tBuCOOH (pivalic acid), adsorbed whole. 1 of its O is bonded to 2 Co of the surface.", "structure_from": "r²SCAN+rVV10 in our DFT code relaxed it, after a search with a learned potential. It's the lowest structure found in which the adsorbate stays whole, and its reactions, which may lead lower, weren't searched for. In that functional it lies at -1.09 eV from the clean slab and the free adsorbate.", "series": ["Core levels after adsorption of the carboxylic acids, RCOOH, on bare Co(0001), changing the group R", "Core levels after adsorption of tBuCOOH on the close-packed faces of bare metals, changing the metal", "Core levels after adsorption of tBuCOOH on the metals, nitrides and oxides that meet in selective deposition, changing the surface"], "slab": "The slab was cut from the bulk crystal, with 4 atomic layers. The lowest 2 are held at the bulk's places. Here its cell has 64 Co, 5 C, 2 O and 10 H in all, on 0.84 nm², which makes 1.19 of the added species per nm².", "definition": "A binding energy is the energy that takes one electron out of that atom's core shell, with the other electrons relaxed and the nuclei held, as in the main line of an X-ray photoelectron spectrum (XPS). It counts from the Fermi level. For a shift from a gas, the clean face's work function is added. A shift is this line less the other, so that a positive one is a higher binding energy. Its initial-state part is the change in the depth of the shell's Kohn–Sham level without a hole, and its final-state part is the rest, which is negative where the hole is better screened. Satellites, multiplets and vibrations are left out.", "method": "Plane-wave PAW DFT in VASP 6.6.1, in r²SCAN, RPBE and PBEsol, all on that one structure, with a cutoff of 450 eV, real-space projectors, Gaussian smearing of 0.15 eV, a shifted 3×3 mesh, and the Coulomb kernel cut off across the vacuum. The PAW files are Co, C, O and H. Each energy is the difference of two self-consistent total energies, with and without the hole (ΔSCF). The hole is spherical and has no spin, and the rest of the core is frozen. The runs are spin-polarised, with a free moment. The electron goes to the Fermi level. Our own classical correction, for a charge and its mirror image with the calculated dipole, takes out the repulsion of the hole's periodic images. Charges are Bader's, from critic2, and count the hole's own. They're only a rough guide to a shift, since a hole makes its atom's basin swell, and the border between two atoms of one element moves easily. So a species' gain of Bader electrons overstates what the hole draws from the slab, most of all where its atom is bonded to the surface. A bond here is a distance within about 0.4 Å of the sum of two covalent radii.", "scale": "The calculation gives only differences, so each functional is made to match one measured line of each element, which no shift depends on: O 1s at 539.9 eV in H2O gas (as given by Ozaki et al., 2016); C 1s at 290.84 eV in CH4 gas (as given by Wang and Chong, 2025); Co 2p3/2 at 778.06 eV from the Fermi level in CoTe₂ (as given by Shelke et al., 2025).", "known_errors": "Our lab check was on faces of metals, clean and with atoms or small molecules. r²SCAN missed 19 measured shifts of the substrate's own top atoms by 0.07 eV on average, or 20% of their mean size (RPBE by 0.06 eV and PBEsol by 0.06 eV), and by 0.1 at most, and had the right sign in 15 of the 15 of 0.2 eV or more. It missed 34 binding energies by 0.20 eV on average, or 0.05% (RPBE by 0.26 eV and PBEsol by 0.27 eV), and by 0.7 at most. In a change of those from one species or surface to another it missed by 0.29 eV, or 23% of the changes' mean size. That met our own marks. It had no case like this one, with such a species on this sort of substrate, so these values' errors may be larger. The scale of Co is set in a metallic crystal, and carries over to other materials less well. On such scales r²SCAN's binding energies of gases were off from measurements by -0.1 to +0.1 eV for Sn, -1.2 to -0.3 eV for Ti, -1.1 to -0.3 eV for Cr, +0.3 to +0.4 eV for Fe and +0.2 to +0.9 eV for Co (at most 0.3%), and no other element was tested. A distance between such a line and another element's has that error too, and shifts between like compounds should be surer. On the molecules by which we chose the PAW files, r²SCAN's shifts differed on average from those of all-electron PySCF, whose whole core relaxes, by 0.03 eV for O (2%; 8 molecules; 0.05 eV in the final-state part alone), 0.05 eV for C (1%; 10 molecules; 0.03 eV in the final-state part alone) and 0.04 eV for Co (5%; 2 molecules; 0.17 eV in the final-state part alone). In tests on Al, Cu or Ru, a line moved by 0.02 eV on average and 0.07 at most with the holes twice as far apart, at the same coverage (6 holes, in PBEsol); by 0.01 eV on average and 0.02 at most with a finer k-mesh (6 holes, in PBEsol); by 0.04 eV on average and 0.14 at most with a cutoff of 600 eV and exact projectors (6 holes, in r²SCAN). At the top of a tall species the holes' distance moved one by 0.11 eV. No thicker slab of a metal was tested. No shift of a surface species from a free molecule was checked against measurements, and such a one also has the error of the face's vacuum level. The lines are for this coverage, and include the field of the species in the other cells. In three PBEsol tests outside metals, a quarter of the coverage moved a line by 0.14 to 0.37 eV, or 14 to 27% of the species' change to the vacuum level. A line also depends on its structure: bonds 0.02 Å shorter moved one molecule's Hf 4f by 0.22 eV.", "substrate": {"about": "Its own lines are of a hole in a supercell of 36 atoms of the bulk crystal, at the slab's calculated lattice. The scales' crystals have lattices of their own, so even a pure metal's line can differ a little from the one that sets its scale.", "binding_energy_eV": {"Co 2p3/2": {"r²SCAN": 778.42, "RPBE": 778.29, "PBEsol": 778.35}}, "clean_face's_work_function_eV": {"r²SCAN": 5.01, "RPBE": 4.78, "PBEsol": 5.1}, "work_function_with_the_species_in_r²SCAN_eV": 3.75}, "lines": [{"line": "O 1s", "atom": "O1", "which_is": "O in tBuCOOH, bonded to C, and to 2 Co of the surface", "atoms_like_it_with_itself": 1, "bond_lengths_ang": {"C": [1.25], "surface Co": [2.07, 2.17]}, "height_over_the_clean_face's_outermost_heavy_atom_ang": 1.8, "binding_energy_eV": {"r²SCAN": 532.62, "RPBE": 532.56, "PBEsol": 532.72}, "shifts": [{"from": "free tBuCOOH's O bonded to C", "eV": {"r²SCAN": -0.21, "RPBE": -0.39, "PBEsol": -0.09}, "initial-state_part_in_r²SCAN_eV": 3.03, "final-state_part_in_r²SCAN_eV": -3.24}], "in_r²SCAN": {"bader_charge_without_and_with_the_hole_e": [-1.25, -0.79], "species'_gain_of_bader_electrons_with_the_hole": 0.74, "correction_for_the_hole's_images_already_included_eV": 0.0}}, {"line": "C 1s", "atom": "C2", "which_is": "C in tBuCOOH, bonded to 2 O and C", "atoms_like_it_with_itself": 1, "bond_lengths_ang": {"O": [1.25, 1.31], "C": [1.5]}, "height_over_the_clean_face's_outermost_heavy_atom_ang": 2.9, "binding_energy_eV": {"r²SCAN": 287.28, "RPBE": 287.16, "PBEsol": 287.34}, "shifts": [{"from": "free tBuCOOH's C bonded to 2 O and C", "eV": {"r²SCAN": -2.29, "RPBE": -2.35, "PBEsol": -2.07}, "initial-state_part_in_r²SCAN_eV": 2.23, "final-state_part_in_r²SCAN_eV": -4.52}], "in_r²SCAN": {"bader_charge_without_and_with_the_hole_e": [1.52, 0.33], "species'_gain_of_bader_electrons_with_the_hole": 1.03, "moment_without_and_with_the_hole_muB": [-0.02, 0.34], "correction_for_the_hole's_images_already_included_eV": 0.0}}, {"line": "O 1s", "atom": "O3", "which_is": "O in tBuCOOH, bonded to H and C", "atoms_like_it_with_itself": 1, "bond_lengths_ang": {"H": [1.0], "C": [1.31]}, "height_over_the_clean_face's_outermost_heavy_atom_ang": 3.1, "binding_energy_eV": {"r²SCAN": 533.59, "RPBE": 533.5, "PBEsol": 533.52}, "shifts": [{"from": "free tBuCOOH's O bonded to H and C", "eV": {"r²SCAN": -1.21, "RPBE": -1.41, "PBEsol": -1.21}, "initial-state_part_in_r²SCAN_eV": 1.87, "final-state_part_in_r²SCAN_eV": -3.08}], "in_r²SCAN": {"bader_charge_without_and_with_the_hole_e": [-1.22, -0.79], "species'_gain_of_bader_electrons_with_the_hole": 0.8, "correction_for_the_hole's_images_already_included_eV": -0.01}}, {"line": "C 1s", "atom": "C4", "which_is": "C in tBuCOOH, bonded to 3 H and C", "atoms_like_it_with_itself": 3, "bond_lengths_ang": {"H": [1.09, 1.09, 1.09], "C": [1.53]}, "height_over_the_clean_face's_outermost_heavy_atom_ang": 5.4, "doubt": "With a hole in every cell the work function is under 2 eV, so the species probably draws too many electrons. In one such test, putting the holes twice as far apart cut those by 30%, and the line by 0.11 eV. The hole draws much of an electron from the slab, although it lies over 4 Å above the surface. That state may be weak in a spectrum, whose main line would then lie higher.", "binding_energy_eV": {"r²SCAN": 285.97, "RPBE": 285.88, "PBEsol": 285.82}, "shifts": [{"from": "free tBuCOOH's C bonded to 3 H and C", "eV": {"r²SCAN": 0.3, "RPBE": 0.03, "PBEsol": 0.21}, "initial-state_part_in_r²SCAN_eV": 1.3, "final-state_part_in_r²SCAN_eV": -1.0}], "in_r²SCAN": {"bader_charge_without_and_with_the_hole_e": [0.07, -1.14], "species'_gain_of_bader_electrons_with_the_hole": 0.65, "range_of_the_like_atoms'_initial-state_shifts_from_this_one_eV": [-0.19, 0.0], "correction_for_the_hole's_images_already_included_eV": -0.13}}, {"line": "C 1s", "atom": "C5", "which_is": "C in tBuCOOH, bonded to 4 C", "atoms_like_it_with_itself": 1, "bond_lengths_ang": {"C": [1.5, 1.53, 1.53, 1.54]}, "height_over_the_clean_face's_outermost_heavy_atom_ang": 4.0, "doubt": "With a hole in every cell the work function is under 2 eV, so the species probably draws too many electrons. In one such test, putting the holes twice as far apart cut those by 30%, and the line by 0.11 eV. The hole draws much of an electron from the slab, although it lies over 4 Å above the surface. That state may be weak in a spectrum, whose main line would then lie higher.", "binding_energy_eV": {"r²SCAN": 286.07, "RPBE": 286.14, "PBEsol": 286.12}, "shifts": [{"from": "free tBuCOOH's C bonded to 4 C", "eV": {"r²SCAN": -0.21, "RPBE": -0.31, "PBEsol": -0.19}, "initial-state_part_in_r²SCAN_eV": 1.57, "final-state_part_in_r²SCAN_eV": -1.78}], "in_r²SCAN": {"bader_charge_without_and_with_the_hole_e": [0.11, -0.98], "species'_gain_of_bader_electrons_with_the_hole": 0.55, "correction_for_the_hole's_images_already_included_eV": -0.27}}, {"line": "Co 2p3/2", "atom": "Co6", "which_is": "surface Co bonded to 9 Co, and to O of the species", "atoms_like_it_with_itself": 2, "bond_lengths_ang": {"Co": "2.44 to 2.54", "species O": [2.17]}, "height_over_the_clean_face's_outermost_heavy_atom_ang": 0.1, "doubt": "The atom has a moment, so its measured line is split by the hole's spin, and this is only about the mean of those parts.", "binding_energy_eV": {"r²SCAN": 778.25, "RPBE": 778.05, "PBEsol": 778.11}, "shifts": [{"from": "the substrate's own line", "eV": {"r²SCAN": -0.17, "RPBE": -0.24, "PBEsol": -0.24}, "initial-state_part_in_r²SCAN_eV": -0.2, "final-state_part_in_r²SCAN_eV": 0.03}], "in_r²SCAN": {"bader_charge_without_and_with_the_hole_e": [0.13, 0.02], "moment_without_and_with_the_hole_muB": [1.89, 0.55], "correction_for_the_hole's_images_already_included_eV": 0.0}}], "agreement_of_the_functionals": {"shifts_whose_sign_they_agree_on": 4, "shifts_whose_sign_they_disagree_on": 0, "other_shifts_within_0.1_eV_of_zero_in_one_or_more": 2, "their_mean_span": "0.21 eV, or 29% of the shifts' mean size"}, "clean_face's_top_atoms'_binding_energies_in_r²SCAN_eV": ["Co bonded to 9 Co, 0.0 Å deep: 778.28", "Co bonded to 12 Co, 1.9 Å deep: 778.47"], "structure": {"about": "In Å, with z along the outward normal. The atoms with lines are numbered, and the rest of the species and the slab's nearest atoms follow.", "cell_ang": [[9.853, 0.0, 0.0], [-4.927, 8.533, 0.0], [0.0, 0.0, 23.0]], "atoms": ["O1 0.00 0.00 0.00", "C2 -0.54 0.15 1.12", "O3 -1.33 1.16 1.34", "C4 -0.41 -0.14 3.59", "C5 -0.35 -0.84 2.23", "Co6 0.97 -1.00 -1.66", "C -1.53 -1.84 2.10", "C 0.97 -1.58 2.06", "H -1.50 -2.35 1.13", "H -2.49 -1.33 2.20", "H -1.44 -2.59 2.89", "H 1.09 -2.30 2.88", "H 1.01 -2.13 1.12", "H 1.82 -0.89 2.08", "H -1.37 0.36 3.74", "H -0.29 -0.88 4.38", "H 0.38 0.60 3.69", "H -1.47 1.66 0.49", "Co -0.29 1.19 -1.67", "Co 2.17 -3.12 -1.77", "Co 3.41 -0.98 -1.77", "Co 0.93 -2.39 -3.68", "Co 2.16 -0.27 -3.68", "Co -0.29 -0.26 -3.64", "Co -0.29 -3.13 -1.77", "Co 2.20 1.17 -1.79", "Co -1.57 -1.01 -1.77", "Co -2.77 1.16 -1.77", "Co -1.52 3.28 -1.76", "Co -2.76 -3.12 -1.77", "Co 3.40 -2.40 -3.69", "Co 0.93 1.86 -3.68", "Co -1.53 -2.40 -3.70"]}, "run_times": ["the ground state of a slab in VASP, in PBEsol and then RPBE and then r²SCAN (81 atoms): 3,545 s on 16 vCPUs (AMD EPYC).", "a core hole of a slab in VASP, in PBEsol and then RPBE and then r²SCAN, 6 runs (81 atoms): 4,424 to 10,872 s each on 16 vCPUs (AMD EPYC)."]}